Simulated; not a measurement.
{"material": "amorphous Sn₅₃In₄₇ oxide", "family": "amorphous oxide semiconductors", "design": {"base": "In", "second": "Sn", "second_percent": 53, "third": null, "third_percent": 0, "fourth": null, "fourth_percent": 0}, "nominal_atomic_percent": {"In": 17.0, "O": 63.83, "Sn": 19.17}, "method": "One cell of this glass, which learned potentials quenched from the melt and DFT then relaxed. One cell's values scatter about the glass's. Springs kept the hot anions from pairing. So fast a quench leaves more disorder than a real glass has, and the composition may really crystallise or unmix. VASP then calculated the cells in r²SCAN+rVV10 at one k-point, without spin. A cell counts as relaxed if no force is over 0.15 eV/Å. A learned potential proposes how the ions follow a strain or a field, and directions in which it slides are pinned. That can leave one cell's modulus a fifth too high. The moduli are Voigt's averages, an upper bound. Neighbours are counted within 1.32 times the cation's usual distance to its three nearest anions, and their means are over the cations. The mean bond length averages each kind of bond's median. The formation energy is from the elements' crystals and molecules, whose runs had their own cutoff and k-meshes, with no correction. The electrons' responses are plain r²SCAN's. ε∞ is from our DFT code, by perturbation theory on a 3×3×3 mesh, with the cells as VASP had relaxed them. The ions' part of κ is VASP's, with Born charges from a finite field at one k-point. The spectrum is VASP's, of independent electrons on a 3×3×3 mesh, with the empty bands raised by HSE06's shift. Tauc's line is fitted where α is 30,000 to 200,000 per cm, and no gap is given where it ends well below the cells' lowest transitions. The index is at 633 nm, from our DFT code's ε∞, with that spectrum's dispersion.", "check_against_measurements": {"summary": "Against measurements on dense films and bulk glasses of oxides and oxynitrides, this method's mean error, and its root-mean-square error in a change, were: density 1% low and 5% (45 cases); Young's modulus 18% low and 21% (29 cases); index 1% high and 3% (34 cases); dielectric constant κ 3% low and 37% (76 cases); Tauc gap 13% low and 23% (31 cases, and 1 with no value). Over amorphous materials of all sorts, they were 1% high and 2% for 50 bond lengths, and 1% high and 13% for 53 coordination numbers. No formation energy or thermal conductivity was compared. Those cases had ε∞ from VASP's finite field at one k-point, so the index and κ with our DFT code's ε∞ haven't been compared with measurements.", "properties": {"density": {"bar": "met", "least_change_taken_as_resolved": "12%"}, "Young's modulus": {"bar": "missed, with an error in a change of 21% (23% among films), against a bar of 11% and 64% for predicting no change", "least_change_taken_as_resolved": "26%"}, "refractive index": {"bar": "missed, with an error in a change of 4.1% among films, against a bar of 3.5% and 19% for predicting no change", "least_change_taken_as_resolved": "7%"}, "dielectric constant κ": {"bar": "missed, with an error in a change of 37% (45% among films), against a bar of 15% and 90% for predicting no change", "least_change_taken_as_resolved": "57%"}, "mean bond length": {"bar": "missed, with an error in a change of 2.7% among films, against a bar of 2% and 22% for predicting no change", "least_change_taken_as_resolved": "4%"}, "mean coordination number": {"bar": "missed, with an error in a change of 13% (15% among films), against a bar of 10% and 69% for predicting no change", "least_change_taken_as_resolved": "17%"}}}, "atoms_in_the_cell": {"In": 18, "O": 65, "Sn": 19}, "density_g_per_cm3": 6.711, "youngs_modulus_gpa": 130.966, "mean_coordination": 5.892, "mean_bond_length_angstrom": 2.119, "formation_energy_ev_per_atom": -1.777, "static_dielectric_constant": 14.093, "refractive_index": 2.155, "bulk_modulus_gpa": 121.268, "shear_modulus_gpa": 49.608, "electronic_dielectric_constant": 4.382, "hse06_gap_between_levels_at_gamma_ev": 2.22, "failures": [], "structure_from_the_learned_potential": {"cubic_cell_side_angstrom": 10.994, "positions_angstrom": {"In": [[1.554, 8.326, 5.038], [1.36, 0.507, 6.696], [3.321, 3.259, 6.634], [3.255, 4.11, 0.661], [1.534, 5.308, 3.496], [10.542, 3.396, 6.373], [6.792, 8.092, 6.857], [5.679, 1.849, 2.926], [10.385, 8.523, 1.402], [1.153, 1.58, 0.848], [3.404, 9.045, 7.881], [10.034, 6.411, 5.552], [7.983, 7.619, 10.378], [10.081, 10.481, 9.365], [6.871, 4.742, 5.391], [7.373, 9.837, 1.708], [4.454, 7.325, 2.732], [7.46, 7.254, 3.461]], "O": [[2.527, 7.355, 6.765], [4.291, 2.217, 8.167], [4.824, 10.19, 8.91], [6.025, 5.949, 2.46], [3.296, 9.219, 3.664], [2.742, 5.933, 1.842], [0.391, 6.856, 0.545], [0.388, 7.04, 3.961], [4.957, 3.979, 10.276], [4.996, 9.158, 6.265], [1.981, 3.076, 2.096], [3.007, 0.426, 0.432], [7.15, 0.946, 1.749], [3.322, 5.936, 10.397], [1.378, 9.074, 1.238], [7.908, 7.006, 8.345], [5.99, 0.375, 4.615], [3.256, 6.652, 4.354], [0.509, 1.566, 4.919], [2.006, 7.917, 9.304], [7.465, 3.34, 10.441], [9.78, 8.79, 10.36], [8.646, 5.038, 6.523], [8.429, 7.758, 1.609], [8.427, 8.06, 5.337], [6.891, 9.373, 10.706], [6.115, 8.798, 3.012], [4.999, 7.187, 7.898], [6.085, 6.74, 5.33], [0.263, 5.394, 7.091], [7.868, 9.746, 7.737], [8.959, 2.677, 5.167], [7.004, 1.449, 7.653], [10.839, 4.46, 4.653], [7.98, 3.698, 1.878], [10.362, 3.049, 0.108], [8.449, 0.664, 10.125], [2.486, 3.779, 4.706], [10.432, 10.94, 7.388], [4.874, 4.489, 5.951], [10.834, 8.058, 6.696], [1.267, 2.576, 7.424], [4.995, 3.434, 1.773], [0.831, 4.862, 9.725], [2.327, 2.647, 10.281], [8.717, 0.02, 5.021], [5.657, 1.187, 10.195], [6.306, 6.224, 10.644], [2.499, 9.893, 6.036], [9.693, 3.337, 8.355], [10.687, 4.843, 2.235], [8.982, 5.659, 10.34], [0.007, 9.826, 4.695], [9.463, 10.252, 2.169], [9.82, 1.97, 2.461], [1.255, 0.46, 2.635], [2.311, 10.861, 8.484], [3.218, 1.321, 5.57], [6.522, 2.871, 4.547], [3.888, 8.506, 1.053], [0.314, 0.963, 10.047], [3.833, 0.767, 3.095], [3.265, 5.098, 7.857], [8.397, 5.483, 4.034], [6.504, 4.54, 8.16]], "Sn": [[8.48, 5.056, 8.489], [4.232, 10.503, 5.004], [3.657, 0.841, 9.568], [4.189, 6.349, 6.094], [8.512, 2.048, 0.662], [2.923, 10.153, 1.933], [10.304, 0.371, 3.644], [6.413, 4.638, 0.938], [2.237, 2.002, 3.832], [1.579, 6.23, 8.262], [4.93, 5.702, 9.214], [9.381, 3.811, 3.395], [6.083, 2.754, 9.008], [9.585, 9.535, 6.185], [2.307, 7.433, 0.315], [6.775, 10.717, 9.213], [10.574, 5.091, 0.325], [7.401, 1.407, 5.653], [0.48, 2.861, 9.279]]}}, "structure_relaxed_by_dft": {"cubic_cell_side_angstrom": 10.989, "positions_angstrom": {"In": [[1.55, 8.322, 5.029], [1.36, 0.504, 6.693], [3.313, 3.261, 6.634], [3.251, 4.11, 0.66], [1.529, 5.307, 3.489], [10.541, 3.39, 6.358], [6.793, 8.087, 6.851], [5.68, 1.849, 2.923], [10.384, 8.492, 1.45], [1.146, 1.581, 0.855], [3.4, 9.042, 7.882], [10.017, 6.413, 5.528], [7.978, 7.613, 10.378], [10.085, 10.459, 9.375], [6.863, 4.732, 5.397], [7.376, 9.832, 1.712], [4.439, 7.32, 2.728], [7.434, 7.253, 3.466]], "O": [[2.522, 7.349, 6.755], [4.293, 2.214, 8.157], [4.831, 10.195, 8.885], [6.01, 5.948, 2.45], [3.283, 9.209, 3.66], [2.738, 5.938, 1.838], [0.397, 6.853, 0.544], [0.371, 7.061, 3.919], [4.943, 3.974, 10.256], [4.994, 9.131, 6.25], [1.98, 3.078, 2.101], [3.009, 0.425, 0.428], [7.155, 0.947, 1.757], [3.334, 5.949, 10.398], [1.373, 9.079, 1.238], [7.909, 7.006, 8.336], [5.999, 0.353, 4.623], [3.237, 6.64, 4.347], [0.506, 1.584, 4.916], [2.007, 7.917, 9.295], [7.46, 3.333, 10.439], [9.77, 8.779, 10.391], [8.641, 5.034, 6.51], [8.415, 7.746, 1.623], [8.42, 8.064, 5.329], [6.876, 9.367, 10.706], [6.09, 8.804, 3.007], [5.0, 7.185, 7.889], [6.079, 6.737, 5.313], [0.24, 5.397, 7.092], [7.872, 9.744, 7.732], [8.945, 2.676, 5.149], [7.005, 1.451, 7.646], [10.839, 4.469, 4.647], [7.971, 3.697, 1.884], [10.354, 3.047, 0.102], [8.453, 0.65, 10.135], [2.489, 3.783, 4.705], [10.434, 10.932, 7.397], [4.867, 4.493, 5.96], [10.829, 8.05, 6.688], [1.269, 2.575, 7.419], [4.993, 3.429, 1.765], [0.836, 4.857, 9.712], [2.328, 2.652, 10.276], [8.724, 0.027, 5.026], [5.655, 1.189, 10.2], [6.306, 6.216, 10.632], [2.502, 9.887, 6.037], [9.69, 3.327, 8.343], [10.683, 4.837, 2.224], [8.97, 5.65, 10.341], [0.017, 9.831, 4.709], [9.466, 10.242, 2.183], [9.827, 1.971, 2.458], [1.264, 0.452, 2.646], [2.309, 10.86, 8.484], [3.23, 1.318, 5.564], [6.486, 2.865, 4.563], [3.889, 8.514, 1.044], [0.318, 0.956, 10.048], [3.844, 0.759, 3.086], [3.248, 5.093, 7.864], [8.387, 5.484, 4.028], [6.512, 4.535, 8.148]], "Sn": [[8.486, 5.054, 8.478], [4.235, 10.485, 4.997], [3.658, 0.848, 9.562], [4.186, 6.355, 6.081], [8.515, 2.048, 0.664], [2.918, 10.149, 1.929], [10.305, 0.374, 3.647], [6.41, 4.635, 0.938], [2.244, 2.002, 3.834], [1.57, 6.229, 8.249], [4.925, 5.699, 9.203], [9.377, 3.818, 3.388], [6.082, 2.753, 9.005], [9.577, 9.533, 6.191], [2.307, 7.438, 0.313], [6.777, 10.711, 9.215], [10.575, 5.089, 0.315], [7.398, 1.404, 5.649], [0.482, 2.854, 9.273]]}}, "run_times": ["melt and quench on the learned potential PET-MAD-S 1.6, 3 runs (97 atoms): 3,631 to 4,503 s each on 16 vCPUs (AMD EPYC, Intel Xeon).", "r²SCAN response to a field in our DFT code, 4 runs (97 to 102 atoms): 26 to 31 s each on one H100."]}